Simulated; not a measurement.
{"formula": "CsRuBr6", "space_group": "F-43m", "property": "Bader charges", "method": {"name": "r²SCAN+rVV10, with Bader's analysis of the density", "program": "our DFT code", "known_error": "In our tests on over 100 crystals, our DFT code's and VASP's mean charges of an element differed by 0.01 e in the median, and by about 0.3 e at most, in perchlorates, where our DFT code's match a calculation with all the electrons."}, "notes": ["A Bader charge is not an oxidation state: in a salt it's usually smaller, and in an alloy it also counts how the atoms share the space.", "Our own script averages the atoms' charges, and gives any maximum of the density on a bond between two like atoms of a non-metal or metalloid to those atoms.", "The remaining notes are on the crystal's structure and ground state.", "Without a U, the gap in r²SCAN+rVV10 of a compound with moments on an open d shell can be several times too narrow.", "r²SCAN+rVV10 can choose the wrong magnetic order, or give one to a crystal that really has none."], "caution": "The crystal's structure or ground state is in some doubt; see the notes after the results.", "structure": {"cell": {"a": 10.409}, "sites": [["Cs", "4a", 0, 0, 0], ["Ru", "4c", 0.25, 0.25, 0.25], ["Br", "24g", 0.0125, 0.25, 0.25]], "relaxed_in": "r²SCAN+rVV10", "starting_structure": "a calculated one, made by putting other elements into a structure from the Materials Project or the Crystallography Open Database and relaxing it with the learned potential PET-OMat"}, "values": {"mean_charges_e": {"Cs": 0.85, "Ru": 1.22, "Br": -0.35}, "mean_basin_volumes_Å3": {"Cs": 34.6, "Ru": 13.6, "Br": 35.9}}, "ground_state": {"method": "r²SCAN+rVV10", "program": "our DFT code", "energy_above_hull_meV_per_atom": 53, "magnetic_order": "antiferromagnetic"}, "notes_on_the_results": {"notes": ["The basins leave out 7% of the cell, where the density is under 0.001 electrons per bohr³.", "The remaining notes are on the crystal's structure and ground state.", "In its magnetic order, a distortion strains the crystal by up to 0.8% and shifts atoms by up to 0.02 Å, which is averaged out in the structure that is given.", "The ground state leaves out spin–orbit coupling, which is strong on Ru, and can change or remove the moments, and with them the order and any gap."]}, "run_times": {"this_property": ["Our DFT code, r²SCAN+rVV10 single point with Bader charges (16 atoms, 64 k-points, spin-polarised): 17 s on 16 vCPUs (AMD EPYC)."]}}